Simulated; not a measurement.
{"material": "amorphous SiO₂/largely crystalline HfO₂ with an oxide layer of 50% Ta and 50% Zr, at 10.9×10¹⁴ cations/cm²", "family": "thinner and thicker dipole layers between amorphous silica and largely crystalline hafnia", "design": {"dopant": "Ta", "codopant": "Zr", "share": 50, "cations": 12}, "added_cations_1e14_per_cm2": {"Ta": 5.44, "Zr": 5.44}, "method": "Learned potentials made this structure. NEP89 quenched the two films, and PET-MAD relaxed them, and then, with every mass set to 25 u, melted the middle of the stack at 5000 K, held it at 3200 K for 4.5 ps, cooled it to 1400 K in 9 ps and then to 100 K, and relaxed it. r²SCAN at 500 eV (PAW, Γ point, dipole correction) then relaxed it for up to 12 steps, towards 0.12 eV/Å. Atoms tagged 0 stayed where the potentials put them, and those tagged 2 moved as one body. The undoped stacks' and crystalline oxides' values were calculated beforehand in the DFT code, with the same PAW files. A threshold shift is the vacuum step of a blank, which is the same stack with a layer of HfO₂, less this stack's. The blank's layer has as many cations as this one. What HSE06 adds to the blank is taken from a blank with eight. No cell was tested for whether bonds still join the silica to the hafnia.", "check_against_measurements": "At this dose the method failed its check. With La, Al and Y, mean shifts from the blank were 0.37 V off, where predicting no shift gives 0.29, though the three came out in the measured order. From the stack with no layer, which wasn't the check's zero, they were 0.20 V off. The measured values were interpolated or scaled from other doses, and the other elements and quantities are unchecked at this one. Measured with Ta alone, in other stacks: about +0.1 V from a cap of unknown dose (Sato et al., VLSI Symposium 2008). No measured shift was compared for Zr.", "limits": "There is no silicon channel, gate metal or fixed charge, and the layer was put at the interface by hand. The potentials have no explicit long-range electrostatics. PET-MAD's energies favour large dipoles more than r²SCAN's do, so it probably exaggerates differences between layers. The slab's free faces can set its gap. The melt's height is fixed by an assumed volume for each oxide, which the added thickness mostly repeats.", "note": "This is one small glass. Its step scatters from glass to glass by 0.6 to 1.2 V, depending on the layer, so only the mean of many is a prediction. A state's shares are as the DFT code divides it among the atoms, and another division would give other shares.", "zero_of_the_shifts": "The blank only adds HfO₂ to HfO₂, which should shift nothing, yet its vacuum step lies 0.41 ± 0.05 V from that of the stack with no layer, for an unknown cause. So the zero of these shifts is unsure by about that much, and those from the blank were mostly more negative than the measured ones. This layer's mean shift is negative from the blank and positive from the stack with no layer, so the calculation doesn't show which way it moves a threshold.", "threshold_shift_of_all_cells_V": {"mean": -0.177, "standard_error": 0.065, "cells": 128, "mean_from_the_stack_with_no_layer": 0.232}, "r2SCAN": {"vacuum_step_hafnia_less_silica_eV": -2.551, "slab_gap_eV": 3.523, "highest_filled_state_shares": {"Si": 0.02, "O": 0.96, "Hf": 0.0, "Zr": 0.01, "Ta": 0.01}, "lowest_empty_state_shares": {"Si": 0.0, "O": 0.33, "Hf": 0.03, "Zr": 0.16, "Ta": 0.48}, "threshold_shift_V": 0.436, "largest_force_left_eV_per_angstrom": 0.108, "dopants": {"Ta": {"effective_coordination_number": 4.79, "oxygen_bond_angstrom": 1.934, "share_of_its_oxygens_on_Si": 0.08, "share_of_its_oxygens_on_Hf": 0.4}, "Zr": {"effective_coordination_number": 4.87, "oxygen_bond_angstrom": 2.048, "share_of_its_oxygens_on_Si": 0.31, "share_of_its_oxygens_on_Hf": 0.31}}, "Si_O_Si_bridges": 42, "oxygens_on_one_Si": 12, "O_O_bonds": 0}, "structure_from_the_learned_potentials": {"cell_angstrom": [10.5, 10.5, 31.0], "elements": "Si O Si O Si O Si Si O O O Si O Si O O O Si O O O O Si O Si O O O O Si O O O O O O Si Si Si Si Si O O O O O Si O O O O O O O O O Si O O O Si Si O O O Si O Si O O Si Si O O Hf Hf O O Hf O Hf O O O O Hf Hf O Hf O Hf O O Hf O O O O O Hf O Hf O O O O Hf O O O O Hf O O Hf O O Hf Hf O O Hf O Hf Hf O Hf O O O Hf O O O Hf O O O O O O Hf Hf O O O O O O Zr O O Zr O O Zr Ta O O O O O O O O O Ta O O Zr Zr O O Ta Zr O O Ta Ta Ta O O O", "tags": "010100001111110111111101100110010010111010000111100000100001010011010010121221122121122112221112211121211111221211112211122212121221221222121222111111111111111111111111111111111111111", "positions_angstrom": [[3.743, 9.258, 7.342], [5.454, 4.25, 10.491], [0.996, 9.025, 6.5], [5.441, 2.555, 13.697], [5.669, 6.847, 7.508], [3.729, 0.395, 7.555], [1.188, 6.043, 6.181], [9.689, 3.949, 5.949], [7.707, 9.484, 12.702], [2.969, 7.4, 12.488], [7.588, 4.064, 12.175], [8.712, 1.29, 9.38], [1.376, 7.526, 10.319], [1.486, 3.899, 10.864], [6.398, 7.084, 8.933], [6.607, 10.159, 15.15], [5.344, 5.088, 12.97], [6.327, 4.94, 11.67], [0.286, 4.419, 9.89], [8.744, 0.055, 10.363], [6.61, 4.549, 15.239], [1.746, 5.218, 11.781], [3.985, 4.706, 6.302], [10.233, 9.755, 12.21], [5.482, 1.591, 12.388], [5.349, 4.508, 5.376], [6.988, 3.467, 7.21], [8.86, 2.595, 10.335], [5.284, 0.092, 12.891], [10.188, 5.199, 8.615], [9.614, 4.097, 7.577], [0.349, 7.161, 12.779], [8.946, 6.193, 8.9], [3.477, 3.138, 6.541], [4.176, 4.181, 15.29], [4.702, 2.614, 8.622], [5.44, 4.066, 14.249], [6.377, 9.611, 13.615], [4.338, 3.14, 10.096], [4.295, 1.884, 7.238], [8.219, 2.63, 11.834], [2.595, 9.152, 6.192], [4.532, 5.652, 7.552], [8.241, 4.316, 5.244], [0.747, 9.041, 8.111], [2.837, 3.703, 9.978], [2.629, 4.478, 15.627], [8.569, 8.124, 10.56], [2.186, 5.728, 14.624], [8.18, 1.117, 6.206], [0.695, 7.567, 5.834], [9.844, 1.242, 8.215], [0.072, 10.287, 6.012], [0.232, 5.026, 5.363], [1.785, 10.144, 10.403], [2.716, 5.594, 5.777], [6.854, 4.629, 6.059], [5.634, 1.477, 6.425], [7.288, 1.22, 8.617], [6.94, 1.64, 11.723], [9.772, 1.103, 6.564], [8.806, 9.429, 11.506], [5.046, 8.304, 7.005], [3.22, 8.6, 8.735], [7.073, 6.236, 11.13], [7.774, 6.911, 9.835], [6.85, 6.189, 6.568], [1.75, 8.851, 9.423], [0.929, 5.877, 7.792], [10.278, 2.436, 5.765], [1.637, 6.845, 11.775], [7.044, 1.832, 7.12], [9.316, 8.275, 22.139], [2.977, 3.011, 23.743], [5.282, 1.263, 20.231], [1.728, 6.502, 25.33], [5.832, 4.757, 25.753], [9.371, 6.524, 20.32], [2.706, 9.965, 21.644], [0.582, 4.753, 25.756], [1.729, 3.005, 25.33], [1.648, 10.485, 17.313], [8.227, 3.004, 23.744], [9.146, 3.052, 19.995], [9.906, 1.255, 18.375], [9.64, 8.253, 24.225], [6.979, 3.005, 25.33], [5.194, 4.973, 18.172], [2.682, 3.017, 21.647], [0.584, 8.253, 25.75], [4.391, 8.257, 24.225], [5.506, 10.006, 23.94], [1.183, 3.004, 20.173], [5.222, 4.576, 20.082], [1.617, 4.813, 21.893], [0.584, 1.255, 25.752], [8.226, 6.508, 23.743], [9.313, 1.319, 22.047], [4.335, 6.516, 20.195], [1.308, 6.481, 17.85], [3.025, 4.758, 25.702], [7.891, 6.55, 21.675], [0.254, 6.501, 23.94], [3.593, 9.703, 15.939], [4.141, 8.311, 22.027], [7.868, 4.614, 18.104], [7.855, 10.039, 21.62], [9.286, 9.936, 20.193], [0.257, 3.005, 23.939], [2.975, 10.004, 23.742], [1.422, 6.475, 20.006], [9.641, 4.753, 24.226], [4.107, 4.712, 22.035], [6.788, 4.866, 21.504], [0.112, 8.283, 20.568], [1.612, 8.209, 21.907], [8.276, 1.258, 25.701], [1.728, 10.003, 25.327], [5.414, 8.28, 20.138], [4.121, 1.163, 21.965], [4.711, 0.769, 18.099], [9.642, 1.256, 24.226], [5.833, 1.255, 25.755], [6.977, 6.506, 25.328], [7.84, 3.03, 21.605], [3.026, 8.255, 25.7], [2.874, 6.5, 21.622], [3.025, 1.257, 25.695], [6.771, 8.237, 21.744], [8.273, 4.756, 25.698], [4.391, 4.756, 24.226], [10.286, 5.203, 18.475], [8.276, 8.256, 25.702], [8.225, 10.007, 23.744], [0.141, 4.739, 20.491], [5.505, 3.006, 23.941], [2.976, 6.506, 23.743], [5.834, 8.258, 25.752], [3.958, 2.971, 20.08], [0.252, 10.004, 23.94], [9.314, 4.678, 22.084], [4.393, 1.255, 24.224], [6.979, 10.006, 25.331], [5.505, 6.507, 23.938], [5.58, 8.229, 13.7], [1.567, 8.21, 15.06], [4.363, 1.997, 11.279], [6.502, 2.892, 19.96], [1.233, 10.0, 20.062], [6.33, 10.316, 17.09], [1.599, 1.221, 21.907], [6.78, 1.284, 21.837], [1.287, 0.464, 12.161], [7.086, 6.896, 19.56], [1.668, 3.259, 15.301], [3.695, 8.012, 14.228], [3.389, 9.698, 17.892], [2.431, 5.066, 17.12], [9.339, 2.912, 16.341], [9.212, 2.239, 13.023], [10.392, 6.623, 16.331], [5.233, 8.726, 17.992], [7.55, 6.964, 16.899], [10.213, 8.056, 18.452], [6.486, 10.09, 20.018], [1.239, 2.517, 11.698], [8.554, 2.778, 17.995], [10.096, 4.825, 14.164], [2.542, 10.032, 13.539], [10.312, 2.853, 14.591], [0.106, 1.25, 20.471], [2.577, 8.039, 18.124], [3.871, 9.822, 19.956], [0.452, 6.414, 14.525], [5.812, 5.856, 16.555], [4.401, 6.89, 15.719], [7.187, 1.679, 17.574], [8.544, 6.365, 18.326], [1.605, 10.084, 15.296], [9.939, 9.894, 17.742], [0.745, 1.004, 14.324], [8.139, 9.667, 17.649], [10.187, 9.785, 15.933]]}, "structure_after_r2SCAN": {"cell_angstrom": [10.5, 10.5, 31.0], "elements": "Si O Si O Si O Si Si O O O Si O Si O O O Si O O O O Si O Si O O O O Si O O O O O O Si Si Si Si Si O O O O O Si O O O O O O O O O Si O O O Si Si O O O Si O Si O O Si Si O O Hf Hf O O Hf O Hf O O O O Hf Hf O Hf O Hf O O Hf O O O O O Hf O Hf O O O O Hf O O O O Hf O O Hf O O Hf Hf O O Hf O Hf Hf O Hf O O O Hf O O O Hf O O O O O O Hf Hf O O O O O O Zr O O Zr O O Zr Ta O O O O O O O O O Ta O O Zr Zr O O Ta Zr O O Ta Ta Ta O O O", "tags": "010100001111110111111101100110010010111010000111100000100001010011010010121221122121122112221112211121211111221211112211122212121221221222121222111111111111111111111111111111111111111", "positions_angstrom": [[3.743, 9.258, 7.342], [5.352, 4.24, 10.483], [0.996, 9.025, 6.5], [5.346, 2.507, 13.605], [5.669, 6.847, 7.508], [3.729, 0.395, 7.555], [1.188, 6.043, 6.181], [9.689, 3.949, 5.949], [7.696, 9.511, 12.652], [2.943, 7.389, 12.362], [7.466, 3.99, 12.188], [8.71, 1.312, 9.363], [1.354, 7.468, 10.222], [1.435, 3.862, 10.844], [6.398, 7.084, 8.933], [6.535, 10.112, 15.057], [5.262, 5.088, 12.917], [6.264, 4.92, 11.633], [0.232, 4.423, 9.912], [8.832, 0.116, 10.394], [6.533, 4.495, 15.144], [1.81, 5.175, 11.72], [3.985, 4.706, 6.302], [10.238, 9.636, 12.186], [5.388, 1.532, 12.304], [5.349, 4.508, 5.376], [6.988, 3.467, 7.21], [8.78, 2.644, 10.288], [5.222, 0.029, 12.816], [10.188, 5.199, 8.615], [9.614, 4.097, 7.577], [0.297, 7.066, 12.606], [8.946, 6.193, 8.9], [3.477, 3.138, 6.541], [4.108, 4.16, 15.205], [4.702, 2.614, 8.622], [5.364, 4.018, 14.15], [6.345, 9.568, 13.52], [4.261, 3.113, 10.072], [4.295, 1.884, 7.238], [8.099, 2.58, 11.761], [2.595, 9.152, 6.192], [4.532, 5.652, 7.552], [8.241, 4.316, 5.244], [0.747, 9.041, 8.111], [2.738, 3.596, 9.912], [2.534, 4.37, 15.496], [8.499, 8.156, 10.511], [2.063, 5.612, 14.508], [8.18, 1.117, 6.206], [0.695, 7.567, 5.834], [9.844, 1.242, 8.215], [0.072, 10.287, 6.012], [0.232, 5.026, 5.363], [1.764, 10.11, 10.366], [2.716, 5.594, 5.777], [6.854, 4.629, 6.059], [5.634, 1.477, 6.425], [7.288, 1.22, 8.617], [6.819, 1.6, 11.589], [9.772, 1.103, 6.564], [8.805, 9.425, 11.469], [5.046, 8.304, 7.005], [3.22, 8.6, 8.735], [7.094, 6.17, 11.102], [7.765, 6.896, 9.816], [6.85, 6.189, 6.568], [1.746, 8.817, 9.391], [0.929, 5.877, 7.792], [10.278, 2.436, 5.765], [1.626, 6.789, 11.665], [7.044, 1.832, 7.12], [9.064, 8.148, 21.93], [2.699, 2.884, 23.533], [5.058, 1.149, 20.043], [1.45, 6.376, 25.119], [5.554, 4.631, 25.543], [9.177, 6.382, 20.136], [2.465, 9.842, 21.433], [0.304, 4.627, 25.546], [1.451, 2.878, 25.119], [1.528, 10.405, 17.149], [7.949, 2.878, 23.533], [8.936, 2.939, 19.795], [9.767, 1.159, 18.176], [9.362, 8.126, 24.015], [6.701, 2.879, 25.12], [5.025, 4.912, 18.005], [2.444, 2.889, 21.432], [0.306, 8.127, 25.539], [4.113, 8.13, 24.015], [5.228, 9.88, 23.73], [0.967, 2.881, 19.973], [4.986, 4.442, 19.88], [1.379, 4.691, 21.697], [0.306, 1.129, 25.542], [7.948, 6.382, 23.532], [9.057, 1.206, 21.841], [4.139, 6.403, 20.019], [1.154, 6.362, 17.667], [2.747, 4.632, 25.491], [7.661, 6.444, 21.453], [-0.024, 6.375, 23.73], [3.474, 9.63, 15.771], [3.887, 8.194, 21.831], [7.697, 4.529, 17.909], [7.622, 9.928, 21.405], [9.083, 9.821, 20.008], [-0.021, 2.879, 23.729], [2.697, 9.878, 23.531], [1.229, 6.361, 19.813], [9.363, 4.627, 24.016], [3.86, 4.582, 21.828], [6.558, 4.768, 21.278], [-0.115, 8.155, 20.381], [1.368, 8.092, 21.716], [7.998, 1.132, 25.491], [1.45, 9.877, 25.116], [5.214, 8.156, 19.933], [3.866, 1.043, 21.769], [4.563, 0.668, 17.945], [9.364, 1.129, 24.015], [5.555, 1.129, 25.544], [6.699, 6.38, 25.118], [7.6, 2.917, 21.389], [2.748, 8.129, 25.49], [2.648, 6.384, 21.412], [2.747, 1.131, 25.484], [6.528, 8.127, 21.552], [7.995, 4.63, 25.488], [4.113, 4.63, 24.016], [10.114, 5.077, 18.279], [7.998, 8.129, 25.491], [7.947, 9.88, 23.534], [-0.08, 4.612, 20.301], [5.227, 2.879, 23.731], [2.698, 6.379, 23.532], [5.556, 8.132, 25.542], [3.721, 2.839, 19.868], [-0.026, 9.878, 23.729], [9.067, 4.546, 21.882], [4.115, 1.129, 24.014], [6.701, 9.879, 25.12], [5.227, 6.381, 23.728], [5.593, 8.16, 13.583], [1.474, 8.119, 14.854], [4.243, 1.951, 11.237], [6.262, 2.777, 19.781], [1.01, 9.873, 19.842], [6.213, 10.242, 16.978], [1.347, 1.091, 21.709], [6.535, 1.162, 21.64], [1.227, 0.425, 12.076], [6.925, 6.847, 19.36], [1.634, 3.124, 15.116], [3.68, 8.05, 14.06], [3.243, 9.594, 17.715], [2.284, 4.928, 16.995], [9.278, 2.856, 16.124], [9.074, 2.094, 12.925], [10.277, 6.523, 16.151], [5.072, 8.617, 17.816], [7.407, 6.901, 16.71], [10.017, 7.919, 18.275], [6.291, 9.981, 19.801], [1.127, 2.528, 11.74], [8.463, 2.721, 17.757], [10.002, 4.737, 13.961], [2.496, 9.983, 13.419], [10.27, 2.781, 14.377], [-0.126, 1.136, 20.279], [2.404, 7.941, 17.924], [3.667, 9.707, 19.771], [0.363, 6.323, 14.348], [5.65, 5.804, 16.394], [4.261, 6.87, 15.558], [7.09, 1.616, 17.394], [8.386, 6.276, 18.124], [1.484, 9.973, 15.141], [9.82, 9.785, 17.586], [0.622, 0.886, 14.194], [8.016, 9.592, 17.509], [10.072, 9.632, 15.792]]}, "run_times": ["melt and quench of 2 cells with the learned potential PET-MAD, 64 runs (183 atoms): 2,191 to 5,471 s each on 4 vCPUs (AMD EPYC, Intel Xeon).", "r²SCAN relaxation, 128 runs (183 atoms): 156 to 1,100 s each on 16 vCPUs (AMD EPYC, Intel Xeon).", "HSE06 single point, 4 runs (183 atoms): 549 to 808 s each on 16 vCPUs (AMD EPYC)."]}